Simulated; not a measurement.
{"title": "Selective deposition: H₂ [hydrogen] on what MoCp₂H₂ [bis(cyclopentadienyl)dihydridomolybdenum] leaves on AlN(0001), with NH₂ on three in four of the top Al atoms and NH₃ on the rest", "notation": "A star marks what is bound to the surface. Cp is cyclopentadienyl. Where an atom is called the face's, it may be the fragment's.", "series": [{"series": "Selective deposition: H₂ [hydrogen] on what MoCp₂H₂ [bis(cyclopentadienyl)dihydridomolybdenum] leaves on each surface", "what_changes": "the surface"}, {"series": "Selective deposition: H₂ [hydrogen] on what each precursor leaves on AlN(0001), with NH₂ on three in four of the top Al atoms and NH₃ on the rest", "what_changes": "the precursor"}, {"series": "Selective deposition: each co-reactant on what MoCp₂H₂ [bis(cyclopentadienyl)dihydridomolybdenum] leaves on AlN(0001), with NH₂ on three in four of the top Al atoms and NH₃ on the rest", "what_changes": "the co-reactant"}], "method": {"slab": "The slab was cut from the bulk crystal, with 4 bilayers, and H on three in four of the back's N atoms, which fills its bands. The lowest 2 bilayers and those H are held. The best arrangements from annealing with the learned potential PET-MAD-S were at most 0.01 eV lower in DFT. It carries the product of the fastest first reaction that was found, N–H* + MoCp₂H₂ → N–MoH₂(C₅H₅)* + CpH. For this record DFT relaxed all but the 57 held atoms of the slab's 156 (Al₄₈MoC₅H₄₂N₆₀), in a periodic cell of 10.75 by 10.75 Å at 120° (1.00 nm²) that is 30 Å high.", "dft": "Plane-wave PAW DFT, with a cutoff of 510 eV (around which the plane waves fade out), the Γ point alone, Gaussian smearing of 0.01 eV and a dipole correction. Each gas is one molecule in a box, at the same cutoff. Structures were converged on r²SCAN+rVV10's own forces, to 0.03 eV/Å unless a doubt says otherwise, by our optimiser, in which a learned potential only chooses the next point. Each energy is then a single point with a search for lower electronic states, magnetic ones included. The values in HSE06-D3(BJ), optB88-vdW and rev-vdW-DF2 are such single points on r²SCAN+rVV10's structures, and not those methods' own minima or saddles. ωB97M-V was run only where r²SCAN+rVV10 gives the slab a gap of over 1.2 eV in all the states concerned.", "search_for_poses": "The bound state is the lowest unreacted one that the searches for reactions met, so only places near the reacting sites were tried.", "search_for_reactions": "The sorts of reaction were chosen by rule, from the molecule's groups and the face's sites. Each was searched with the potential PET-MAD (PET-MAD-S 1.6, learned from r²SCAN without spin), with D3(BJ) added, from many docked starts at a few sites of each kind, by climbing from half-made bonds and by driving them. A second search with a learned potential proposed further paths. DFT followed the likeliest paths of the likeliest sorts, going by their tops and by how firmly their products are held. A product is its own path's, and a lower one may lie at another site. A saddle has a negative curvature in DFT, and was followed down on both sides. No barrier was searched for between the gas, the bound state and a path's own start. A lower path, or another reaction altogether, may exist.", "warnings": "The optimiser's points go through the program's interface for dynamics, which can warn of a trajectory's energy whenever the search jumps to an unrelated structure. A real change of electronic state at a given structure shows against its single point, and is then listed as a doubt.", "states": "All of these are r²SCAN+rVV10's, unless a key names another method. An atom's number is its place in the cell, and a bonded neighbour is any atom within about 1.3 times the sum of the covalent radii, which at a saddle can be a mere contact. Energies count from the surface before the step, with any arriving gas far away. An imaginary wavenumber is from DFT's curvature along a direction that the optimiser's model gave, so its size is a lower limit. Atoms' moments are Hirshfeld's. A slab's gap and edges are those of the whole thin slab at its k-points, surface states and underside included, so they aren't the material's own. Where a molecule has no bound empty level, its LUMO is a state of its box. The dipole is the whole cell's, and is positive where its positive end is on top. Lists of vibrations hold the other atoms still, and so can give a smaller imaginary one. Positions are those of the molecule and the atoms that hold it, with the vacuum along +z."}, "known_errors": ["This method's transition states missed our check against measurements: r²SCAN+rVV10 put 18 of 19, mostly of small molecules on silicon and metals, lower against the gas than experiments do, and was off by 0.38 eV on average (76% of their mean size, or 3.7 decades in a rate at 250 °C), and rev-vdW-DF2 by 0.30 eV (59%). A second check judged r²SCAN+rVV10's mean errors by pass marks that we fixed beforehand. Its measurements are mostly of small molecules, and its desorptions mostly of weakly bound ones, near 200 K. The 55 free-energy barriers to desorption from metals were 22% off, mostly too high, which passes, but is no better than guessing one value for all (rev-vdW-DF2 was 30% off, mostly too low, and misses). Without Au and Ag r²SCAN+rVV10's error is 32%, which would miss. The 31 on bare oxides and graphite were 18% off, which passes (rev-vdW-DF2 was 29% off, and misses). The 20 prefactors of desorption were 1.5 decades off, mostly too high, which only just passes, but is no better than guessing one value for all. The 16 free-energy barriers to a first reaction on metals were 26% off, mostly too low, which misses (rev-vdW-DF2 was 26% off, mostly too low, and misses). The 14 free-energy barriers to a layer's decomposition on metals were 51% off, mostly too high, which misses, and is no better than guessing one value for all (rev-vdW-DF2 was 50% off, and misses). The worst was four times too high, in a perfect layer that left its fragments no free site, and 3 more layers gave no value. The 10 chances that a precursor reacts at a collision were 4.2 decades off, too high in 8, which misses, and is no better than guessing one value for all (rev-vdW-DF2 was 4.0 decades off, too high in 8, and misses). About half of those references are our estimates from the dose that saturates a face, whereas the calculation is for its best site. The 12 chances that H₂ or CH₄ reacts at a collision with a metal were 1.6 decades off, too high in 12, which passes (rev-vdW-DF2 was 1.0 decades off, too high in 10, and passes). The 43 full layers' densities were 27% off, which misses. On metals the outcome was right for 42 of 43 molecules that react on heating, and 18 of 27 that leave whole, which misses. Another 5 of its slowest cases hadn't ended. No rate was checked for a precursor of Mo, Ru or Hf, on a native oxide, or for any precursor on a layer.", "In r²SCAN+rVV10, 39 bound states moved by 0.02 eV on average (1% of the binding), and by 0.2 eV at most. The tops of 34 fastest reactions moved by 0.11 eV (11% of the barrier): four were lower by 0.1 to 0.5 eV, and three were higher, the worst by 0.8 and 1.2 eV. Once a slower reaction's top fell by 0.5 eV, which made it the fastest. Both searches share their potentials and their rules for sites, so they can miss the same path.", "Outside the rates, energies are electronic ones, extrapolated to no smearing, with no zero-point, thermal or entropy terms and no spin–orbit coupling. They hold for this slab and coverage, and the slab's size wasn't varied for this case.", "The face is one ideal slab, without steps, defects or impurities other than any that its description names, and it carries one such molecule in each cell.", "These are calculated steps on ideal slabs, and no forecast of whether or where a film grows, even where the methods agree. A rule that we built on such steps called 22 of 50 published cases of selective deposition rightly (44%), where always saying “no selectivity” gets 25."], "doubts": ["The fragment is taken as given. By r²SCAN+rVV10 at 250 °C and 10 Pa it forms at 10^-25.3 s⁻¹ for each site. That first reaction has doubts of its own.", "Some of these results are doubtful; see the notes after them."], "binding": {"value": {"quantity": "adsorption energy, which is negative where it binds. With its sign turned it's the barrier to desorption, if none lies in the way of adsorption", "eV": {"r²SCAN+rVV10": -0.09, "HSE06-D3(BJ)": -0.1, "optB88-vdW": -0.11, "rev-vdW-DF2": -0.08}, "agreement": "The slab's 4 methods with dispersion agree on the sign, and span 0.03 eV, about a value near zero."}, "held_by": "no bond or hydrogen bond, going by distances", "shortest_distances_Å": {"its H to the face's H": 2.42}, "states": {"the surface alone": {"bonded_neighbours_Å": {"H127": "N125 1.01", "H155": "Mo144 1.71"}, "bader_charges_e": {"H127": 0.37, "H155": -0.35}, "gap_eV": {"r²SCAN+rVV10": 0.83, "HSE06-D3(BJ)": 1.39}, "band_edges_from_the_vacuum_eV": {"r²SCAN+rVV10": {"highest_filled": -3.65, "lowest_empty": -2.82}, "HSE06-D3(BJ)": {"highest_filled": -4.24, "lowest_empty": -2.85}}, "dipole_e_Å": -1.12}, "the free molecule": {"bonded_neighbours_Å": {"H157": "H158 0.74"}, "bader_charges_e": {"H157": 0.0}, "homo_lumo_gap_eV": {"r²SCAN+rVV10": 10.91, "HSE06-D3(BJ)": 11.49}}, "the bound molecule": {"bonded_neighbours_Å": {"H127": "N125 1.02", "H155": "Mo144 1.71", "H157": "H158 0.75"}, "bader_charges_e": {"H127": 0.36, "H155": -0.36, "H157": 0.01, "sum over the atoms from the gas": -0.01}, "gap_eV": {"r²SCAN+rVV10": 0.85, "HSE06-D3(BJ)": 1.41}, "dipole_e_Å": -1.12}}, "vibrations": {"method": "r²SCAN+rVV10, harmonic, with imaginary wavenumbers written as negative", "moving_atoms": "H2", "zero_point_energy_less_the_reactants_eV": 0.06, "wavenumbers_per_cm": [4350, 341, 287, 180, 126, 95]}, "positions_Å": "N125 -6.20 4.57 16.94; H127 -6.98 4.71 17.59; Mo144 -9.86 4.53 18.49; H155 -8.25 4.15 18.93; H157 -6.47 5.67 19.75; H158 -5.89 6.13 19.88"}, "reactions": [{"sort": "transfer of its hydrogen to the fragment's C₅H₅", "equation": "MoH₂(C₅H₅)* + H₂ → MoH₃* + CpH", "reacting_bonds": {"where_the_path's_search_began": "at the grafted Mo, with the molecule's hydrogen going straight to the C₅H₅", "bonds_to_form": ["H158–C145", "Mo144–H157"], "bonds_to_break": ["H157–H158"], "bonds_free_to_break_or_stay": ["Mo144–C145", "Mo144–C146", "Mo144–C147", "Mo144–C148", "Mo144–C149"]}, "outcome": "Two saddles were found on the path.", "doubts": ["Some of these results are doubtful; see the notes after them."], "values": [{"quantity": "barrier, from the bound molecule to the highest saddle", "eV": {"r²SCAN+rVV10": 1.28, "HSE06-D3(BJ)": 1.34, "optB88-vdW": 1.33, "rev-vdW-DF2": 1.22}, "agreement": "The slab's 4 methods with dispersion span 0.12 eV, or 9% of r²SCAN+rVV10's value."}, {"quantity": "energy of the highest saddle, from the reactants apart", "eV": {"r²SCAN+rVV10": 1.19, "HSE06-D3(BJ)": 1.24, "optB88-vdW": 1.22, "rev-vdW-DF2": 1.14}, "agreement": "The slab's 4 methods with dispersion agree on the sign, and span 0.10 eV, or 8% of r²SCAN+rVV10's value."}, {"quantity": "reaction energy with all the products on the surface, from the reactants apart", "eV": {"r²SCAN+rVV10": -0.14, "HSE06-D3(BJ)": -0.12, "optB88-vdW": -0.06, "rev-vdW-DF2": -0.1}, "agreement": "The slab's 4 methods with dispersion agree on the sign, and span 0.08 eV, or 57% of r²SCAN+rVV10's value."}, {"quantity": "reaction energy with the by-product in the gas, from the reactants apart", "eV": {"r²SCAN+rVV10": 2.18, "HSE06-D3(BJ)": 1.94, "optB88-vdW": 2.46, "rev-vdW-DF2": 2.49}, "agreement": "The slab's 4 methods with dispersion agree on the sign, and span 0.55 eV, or 25% of r²SCAN+rVV10's value."}, {"quantity": "desorption energy of the by-product, which includes the surface's relaxation afterwards, with no barrier searched for", "eV": {"r²SCAN+rVV10": 2.32, "HSE06-D3(BJ)": 2.07, "optB88-vdW": 2.52, "rev-vdW-DF2": 2.59}, "agreement": "The slab's 4 methods with dispersion agree on the sign, and span 0.52 eV, or 22% of r²SCAN+rVV10's value."}], "notes": ["HSE06-D3(BJ)'s values are less sure, since the program warned of the surface after the step (dispersion reference change)."], "states": [{"state": "the path's start", "is": "a minimum", "energy_eV": 0.91, "lengths_Å": {"H158–C145": 2.44, "Mo144–H157": 1.78, "H157–H158": 0.91, "Mo144–C145": 2.26, "Mo144–C146": 2.32, "Mo144–C147": 2.33, "Mo144–C148": 2.27, "Mo144–C149": 2.24}, "other_bonds_since_the_reactants": "Mo144–H158 formed, and N118–Mo144 parted"}, {"state": "saddle 1", "is": "a saddle", "energy_eV": 0.93, "lengths_Å": {"H158–C145": 2.42, "Mo144–H157": 1.71, "H157–H158": 1.11, "Mo144–C145": 2.28, "Mo144–C146": 2.33, "Mo144–C147": 2.33, "Mo144–C148": 2.28, "Mo144–C149": 2.26}, "angles_deg": {"H157–H158–C145": 92, "Mo144–C145–H158": 43, "H158–H157–Mo144": 72, "C145–Mo144–H157": 84, "C146–Mo144–H157": 120, "C147–Mo144–H157": 128, "C148–Mo144–H157": 95, "C149–Mo144–H157": 69}, "imaginary_wavenumber_per_cm": 545, "bonded_neighbours_Å": {"Mo144": "H155 1.68, H156 1.69, H157 1.71, H158 1.73, C149 2.26, C148 2.28, C145 2.28, C146 2.33, C147 2.33, N106 2.30, N115 2.36", "C145": "H150 1.08, C146 1.42, C149 1.44, Mo144 2.28", "C146": "H151 1.08, C147 1.41, C145 1.42, Mo144 2.33", "C147": "H152 1.08, C146 1.41, C148 1.42, Mo144 2.33", "C148": "H153 1.08, C149 1.42, C147 1.42, Mo144 2.28", "C149": "H154 1.08, C148 1.42, C145 1.44, Mo144 2.26", "H157": "Mo144 1.71", "H158": "Mo144 1.73"}, "bader_charges_e": {"Mo144": 1.58, "C145": -0.13, "C146": -0.11, "C147": -0.1, "C148": -0.1, "C149": -0.12, "H157": -0.11, "H158": -0.17}, "gap_eV": {"r²SCAN+rVV10": 2.69, "HSE06-D3(BJ)": 3.2}, "dipole_e_Å": -0.67, "other_bonds_since_the_reactants": "N118–Mo144 parted"}, {"state": "intermediate 1", "is": "a minimum", "energy_eV": 0.79, "lengths_Å": {"H158–C145": 2.39, "Mo144–H157": 1.67, "H157–H158": 1.79, "Mo144–C145": 2.32, "Mo144–C146": 2.34, "Mo144–C147": 2.32, "Mo144–C148": 2.29, "Mo144–C149": 2.29}, "other_bonds_since_the_reactants": "Mo144–H158 formed, and N118–Mo144 parted"}, {"state": "saddle 2", "is": "a saddle", "energy_eV": 1.19, "lengths_Å": {"H158–C145": 1.46, "Mo144–H157": 1.67, "H157–H158": 2.01, "Mo144–C145": 2.25, "Mo144–C146": 2.27, "Mo144–C147": 2.29, "Mo144–C148": 2.28, "Mo144–C149": 2.26}, "angles_deg": {"H157–H158–C145": 99, "Mo144–C145–H158": 53, "H158–H157–Mo144": 58, "C145–Mo144–H157": 84, "C146–Mo144–H157": 120, "C147–Mo144–H157": 121, "C148–Mo144–H157": 87, "C149–Mo144–H157": 64}, "imaginary_wavenumber_per_cm": 710, "bonded_neighbours_Å": {"Mo144": "H157 1.67, H155 1.68, H156 1.69, H158 1.81, C145 2.25, C149 2.26, C146 2.27, C148 2.28, C147 2.29, N106 2.26, N115 2.39", "C145": "H150 1.09, C146 1.46, C149 1.46, Mo144 2.25", "C146": "H151 1.08, C147 1.41, C145 1.46, Mo144 2.27", "C147": "H152 1.08, C146 1.41, C148 1.42, Mo144 2.29", "C148": "H153 1.08, C149 1.42, C147 1.42, Mo144 2.28", "C149": "H154 1.08, C148 1.42, C145 1.46, Mo144 2.26", "H157": "Mo144 1.67", "H158": "Mo144 1.81"}, "bader_charges_e": {"Mo144": 1.57, "C145": -0.06, "C146": -0.14, "C147": -0.11, "C148": -0.1, "C149": -0.11, "H157": -0.23, "H158": -0.12}, "gap_eV": {"r²SCAN+rVV10": 2.69, "HSE06-D3(BJ)": 3.16}, "dipole_e_Å": -0.69, "other_bonds_since_the_reactants": "N118–Mo144 parted"}, {"state": "the path's end", "is": "a minimum", "energy_eV": -0.14, "lengths_Å": {"H158–C145": 1.1, "Mo144–H157": 1.68, "H157–H158": 3.36, "Mo144–C145": 2.87, "Mo144–C146": 2.3, "Mo144–C147": 2.25, "Mo144–C148": 2.26, "Mo144–C149": 2.32}, "bonded_neighbours_Å": {"Mo144": "H155 1.67, H157 1.68, H156 1.69, C147 2.25, C148 2.26, C146 2.30, C149 2.32, N106 2.26, N115 2.27, N118 2.36", "C145": "H158 1.10, H150 1.11, C149 1.51, C146 1.51", "C146": "H151 1.08, C147 1.42, C145 1.51, Mo144 2.30", "C147": "H152 1.08, C148 1.42, C146 1.42, Mo144 2.25", "C148": "H153 1.08, C147 1.42, C149 1.43, Mo144 2.26", "C149": "H154 1.08, C148 1.43, C145 1.51, Mo144 2.32", "H157": "Mo144 1.68", "H158": "C145 1.10"}, "bader_charges_e": {"Mo144": 1.64, "C145": 0.09, "C146": -0.18, "C147": -0.14, "C148": -0.11, "C149": -0.14, "H157": -0.27, "H158": -0.05}, "gap_eV": {"r²SCAN+rVV10": 1.68, "HSE06-D3(BJ)": 2.1}, "dipole_e_Å": -1.16}, {"state": "the surface after the step", "is": "a minimum", "lengths_Å": {"Mo144–H157": 1.75}, "bonded_neighbours_Å": {"Mo144": "H155 1.69, H156 1.73, H157 1.75, N115 2.10, N106 2.24, N118 2.32", "H157": "Mo144 1.75"}, "bader_charges_e": {"Mo144": 1.54, "H157": -0.41}, "moments_muB": {"cell": -2.0, "Mo144": -1.8}, "gap_eV": {"r²SCAN+rVV10": 1.14, "HSE06-D3(BJ)": 1.8}, "band_edges_from_the_vacuum_eV": {"r²SCAN+rVV10": {"highest_filled": -4.65, "lowest_empty": -3.51}, "HSE06-D3(BJ)": {"highest_filled": -5.35, "lowest_empty": -3.54}}, "dipole_e_Å": -1.5}, {"state": "the leaving gas", "is": "a molecule of C₅H₆", "lengths_Å": {"H158–C145": 1.1}, "bonded_neighbours_Å": {"C145": "H150 1.10, H158 1.10, C146 1.50, C149 1.50", "C146": "H151 1.08, C147 1.35, C145 1.50", "C147": "H152 1.08, C146 1.35, C148 1.46", "C148": "H153 1.08, C149 1.35, C147 1.46", "C149": "H154 1.08, C148 1.35, C145 1.50", "H158": "C145 1.10"}, "bader_charges_e": {"C145": 0.02, "C146": -0.05, "C147": -0.04, "C148": -0.04, "C149": -0.05, "H158": 0.03}, "homo_lumo_gap_eV": {"r²SCAN+rVV10": 4.15, "HSE06-D3(BJ)": 5.0}}], "vibrations_at_its_top": {"method": "r²SCAN+rVV10, harmonic, with imaginary wavenumbers written as negative", "moving_atoms": "C5H7", "zero_point_energy_less_the_reactants_eV": 0.16, "wavenumbers_per_cm": [3260, 3245, 3240, 3226, 3109, 1935, 1855, 1450, 1444, 1414, 1323, 1274, 1236, 1103, 1083, 1074, 1055, 1013, 982, 956, 921, 881, 854, 842, 835, 827, 664, 635, 600, 431, 365, 323, 115, 98, 86, -701]}, "positions_Å": {"saddle 2": "Mo144 0.35 4.06 18.86; C145 0.55 5.98 20.02; C146 -0.87 5.73 19.79; C147 -1.27 4.53 20.41; C148 -0.15 3.99 21.09; C149 0.95 4.87 20.88; H150 0.99 6.97 20.03; H151 -1.48 6.34 19.15; H152 -2.26 4.10 20.37; H153 -0.12 3.08 21.67; H154 1.94 4.74 21.30; H157 1.94 3.82 19.31; H158 1.23 5.63 18.78", "the surface after the step": "N106 -0.84 4.78 16.93; N115 1.89 3.09 16.91; N118 1.66 6.14 16.94; Mo144 0.91 4.38 18.25; H155 1.45 3.37 19.50; H156 -0.23 3.28 18.95; H157 2.41 4.80 19.05"}, "notes_on_the_results": {"doubts": ["The path's start lies 1.00 eV above the adsorbed complex. No path up to it was converged, so a higher saddle may lie there.", "The total spin changes between the path's end and the products apart. The crossing between the spin states wasn't calculated, and may lie higher or slow the step."]}}], "rates": {"about": "Rates are by transition-state theory, from each named method's energies on r²SCAN+rVV10's structures, with a value for each temperature. The spread is the range of the methods' logarithms. rev-vdW-DF2 and optB88-vdW are close kin, so their agreement shows little. Gases are ideal, with their translation, rigid rotation, symmetry number and spin. Calculated vibrations are r²SCAN+rVV10's harmonic ones, of the whole molecule and of the surface's light atoms that it engages. A small imaginary one counts as real, and any under 50 cm⁻¹ is raised to that. Every site is taken to cover 0.2 nm², to match the calculated one, to ignore its neighbours and to trap each molecule that strikes it while it's empty. Desorption follows from that by detailed balance. “At once” marks a constant over kT/h, about 10¹³ s⁻¹, where this theory fails and no spread is given. A reaction's rate is how fast an unreacted site is converted for good, if that were its only reaction. A product can fall back until its by-product leaves, or until a further step uses it up, which is assumed to take a second. Only the time that a site spends unreacted is counted, so a rate can exceed that step's. The rate includes the wait for a molecule, so it can't exceed the collisions, and methods that all reach that limit may still differ on the barrier. Tunnelling, other conformers and a weakly bound molecule's free gliding are left out, so the spread isn't the whole error. These are single steps on an ideal face, and not rates of growth.", "celsius": [150, 250, 350, 450], "gas_pressure_Pa": 10, "log10_collisions_with_a_site_per_second": [5.3, 5.2, 5.2, 5.1], "the_whole_molecule": {"vibrations": "calculated", "entropy_of_adsorption_J_per_mol_K_at_250_C_and_1_bar": -76, "desorption": {"log10_prefactor_per_second_at_250_C": 13.0, "arrhenius_activation_energy_eV_at_250_C": {"optB88-vdW": 0.02, "HSE06-D3(BJ)": 0.01}, "log10_rate_constant_per_second": {"r²SCAN+rVV10": ["at once", 13.0, 13.0, 13.0], "rev-vdW-DF2": ["at once", "at once", 13.0, 13.0], "optB88-vdW": [12.8, 12.8, 12.8, 12.8], "HSE06-D3(BJ)": [12.8, 12.9, 12.9, 12.9], "spread": [null, null, 0.2, 0.2]}}, "log10_share_of_sites_taken_if_it_did_not_react": {"r²SCAN+rVV10": [-7.7, -7.8, -7.8, -7.8], "rev-vdW-DF2": [-7.8, -7.8, -7.9, -7.8], "optB88-vdW": [-7.5, -7.6, -7.7, -7.7], "HSE06-D3(BJ)": [-7.6, -7.7, -7.7, -7.7], "spread": [0.3, 0.2, 0.2, 0.1]}}, "reactions": [{"equation": "MoH₂(C₅H₅)* + H₂ → MoH₃* + CpH", "note": "By r²SCAN+rVV10 at 250 °C its product mostly falls back, so its rate rests on the assumed further step, and would be higher if that is quicker.", "vibrations": "calculated", "over_its_transition_state_from_the_bound_molecule": {"log10_prefactor_per_second_at_250_C": 9.9, "arrhenius_activation_energy_eV_at_250_C": {"r²SCAN+rVV10": 1.27, "rev-vdW-DF2": 1.22, "optB88-vdW": 1.33, "HSE06-D3(BJ)": 1.34}, "log10_rate_constant_per_second": {"r²SCAN+rVV10": [-5.3, -2.4, -0.4, 1.0], "rev-vdW-DF2": [-4.6, -1.9, 0.0, 1.4], "optB88-vdW": [-6.0, -2.9, -0.9, 0.6], "HSE06-D3(BJ)": [-6.1, -3.0, -0.9, 0.5], "spread": [1.5, 1.1, 0.9, 0.9]}}, "log10_reverse_rate_constant_per_second": {"r²SCAN+rVV10": [-1.7, 1.1, 3.0, 4.4], "rev-vdW-DF2": [-0.7, 2.0, 3.8, 5.1], "optB88-vdW": [-1.3, 1.4, 3.3, 4.7], "HSE06-D3(BJ)": [-2.2, 0.7, 2.7, 4.1], "spread": [1.5, 1.3, 1.1, 1.0]}, "desorption_of_its_by_product": {"log10_prefactor_per_second_at_250_C": 19.2, "arrhenius_activation_energy_eV_at_250_C": {"r²SCAN+rVV10": 2.17, "rev-vdW-DF2": 2.44, "optB88-vdW": 2.37, "HSE06-D3(BJ)": 1.92}, "log10_rate_constant_per_second": {"r²SCAN+rVV10": [-6.6, -1.7, 1.6, 4.0], "rev-vdW-DF2": [-9.9, -4.3, -0.6, 2.1], "optB88-vdW": [-9.1, -3.6, 0.0, 2.6], "HSE06-D3(BJ)": [-3.7, 0.7, 3.7, 5.8], "spread": [6.2, 5.0, 4.3, 3.7]}}, "log10_rate_of_first_reaching_its_product_per_site_per_second": {"r²SCAN+rVV10": [-13.0, -10.2, -8.2, -6.8], "rev-vdW-DF2": [-12.4, -9.7, -7.8, -6.5], "optB88-vdW": [-13.5, -10.5, -8.5, -7.1], "HSE06-D3(BJ)": [-13.7, -10.7, -8.7, -7.2], "spread": [1.3, 1.0, 0.9, 0.7]}, "log10_rate_per_site_per_second": {"r²SCAN+rVV10": [-13.0, -11.3, -9.6, -7.4], "rev-vdW-DF2": [-12.5, -11.7, -11.5, -9.4], "optB88-vdW": [-13.5, -12.0, -11.6, -9.2], "HSE06-D3(BJ)": [-13.7, -10.9, -8.7, -7.2], "spread": [1.2, 1.1, 2.9, 2.2]}}]}, "notes_on_the_results": {"doubts": ["The slab is undoped, so the field of the crystal's spontaneous polarisation isn't screened by carriers. Its lowest empty level lies at its back, which narrows its gap and can take an adsorbate's electron.", "D3's coefficients for Mo switch near these structures, by a step of about 0.11 eV for each such atom, so HSE06-D3(BJ)'s values are less sure."]}, "run_times": ["r²SCAN+rVV10 relaxation, with the learned potential PET-MAD choosing the steps, 7 runs (147 to 158 atoms): 102 to 519 s each on 16 vCPUs (AMD EPYC, Intel Xeon).", "r²SCAN+rVV10 single point, with a search for lower electronic states, 12 runs (147 to 158 atoms): 64 to 665 s each on 16 vCPUs (AMD EPYC, Intel Xeon).", "r²SCAN+rVV10 relaxation of a molecule in the DFT code, with the learned potential PET-MAD choosing the steps, 2 runs (2 to 11 atoms): 15 to 24 s each on 8 vCPUs (AMD EPYC).", "r²SCAN+rVV10 single point of a molecule in the DFT code, with a search for lower electronic states, 2 runs (2 to 11 atoms): 15 to 127 s each on 8 vCPUs (AMD EPYC, Intel Xeon).", "search for the step's paths with the learned potential PET-MAD and D3(BJ) (158 atoms): 13,805 s on 16 vCPUs (AMD EPYC).", "first guesses at the step's saddles with the learned potential PET-MAD and D3(BJ) (158 atoms): 799 s on 16 vCPUs (AMD EPYC).", "searches for saddles and their ends with a learned potential, and not DFT, 3 runs (158 atoms): 10 to 671 s each on one shared H100.", "turning groups about their bonds, with no energies: 4 s on 4 vCPUs (AMD EPYC).", "checks of the proposed structures with the learned potential PET-MAD and D3(BJ) (158 atoms): 1,296 s on 8 vCPUs (AMD EPYC).", "r²SCAN+rVV10 search for saddles and their ends in the DFT code, with the learned potential PET-MAD choosing the steps (158 atoms): 3,897 s on 32 vCPUs (Intel Xeon).", "anneals by molecular dynamics, and relaxations with a learned potential, and not DFT (147 atoms): 68 s on one shared H100.", "rev-vdW-DF2 single point of a molecule in the DFT code, with a search for lower electronic states, 2 runs (2 to 11 atoms): 9 to 67 s each on 8 vCPUs (AMD EPYC, Intel Xeon).", "optB88-vdW single point of a molecule in the DFT code, with a search for lower electronic states, 2 runs (2 to 11 atoms): 10 to 54 s each on 8 vCPUs (AMD EPYC, Intel Xeon).", "HSE06-D3(BJ) single point of a molecule in the DFT code, with a search for lower electronic states, 2 runs (2 to 11 atoms): 16 to 64 s each on 8 vCPUs (Intel Xeon).", "rev-vdW-DF2 single point, with a search for lower electronic states (156 atoms): 120 s on 16 vCPUs (Intel Xeon).", "optB88-vdW single point, with a search for lower electronic states (156 atoms): 91 s on 16 vCPUs (Intel Xeon).", "HSE06-D3(BJ) single point, with a search for lower electronic states (156 atoms): 389 s on 16 vCPUs (Intel Xeon).", "rev-vdW-DF2 single points on 5 structures in the DFT code, with a search for lower electronic states (158 atoms): 317 s on 16 vCPUs (AMD EPYC).", "optB88-vdW single points on 5 structures in the DFT code, with a search for lower electronic states (158 atoms): 294 s on 16 vCPUs (Intel Xeon).", "HSE06-D3(BJ) single points on 5 structures in the DFT code, with a search for lower electronic states (158 atoms): 1,618 s on 16 vCPUs (Intel Xeon).", "r²SCAN+rVV10 force constants by finite differences in the DFT code, 5 runs (147 to 158 atoms): 79 to 2,082 s each on 16 vCPUs (AMD EPYC, Intel Xeon).", "r²SCAN+rVV10 force constants by finite differences in the DFT code, 2 runs (2 to 11 atoms): 29 to 837 s each on 8 vCPUs (AMD EPYC, Intel Xeon)."]}